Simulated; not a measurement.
{"film": "amorphous In–Ga oxide (In:Ga = 1:2)", "defect": "one added H", "method": "Plane-wave PAW DFT in VASP 6.6.1, with the potentials In_d, Ga_d_GW, Zn, O and H, at 450 eV, in a periodic amorphous cell of about 72 metal atoms, made self-consistent at the one k-point (¼, ¼, ¼). Each run begins with a rough one in PBEsol, which in a charged cell gives a BRMIX warning, as it starts from neutral atoms. Every run is a single point at a structure that r²SCAN relaxed in our DFT code, in a cell that a learned potential had quenched. A defect's structure is a minimum from a search about one site. It needn't be the lowest there, nor its charge the stable one. The cell has one defect for about 100 O, and a uniform background cancels any charge. Its O are matched to the perfect film's by the least movement, which also names any vacant site, and a distance from the defect is from the nearest of that site and its H. r²SCAN and LAK are meta-GGAs, and HSE06 is a screened hybrid. A quadrupole coupling, as NMR sees it, is C_Q = eQV_zz/h, where V_zz is the largest principal value in size of the electric field gradient at the nucleus, with the atoms at rest and no spin. η is that tensor's asymmetry, from 0 to 1, and near 1 the sign of C_Q means little. Q is 2.85783 for ²H, −25.58 for ¹⁷O, 772 for ¹¹⁵In, 107 for ⁷¹Ga and 122 for ⁶⁷Zn, in mb (Pyykkö, Mol. Phys. 116, 1328, 2018), the last good to 8%. The cores are frozen, so their polarisation is left out. The atoms described are any H, any hydroxyl's O, the nearest metal to any H on metal and, where electrons are trapped, the nearby metal or pair of metals whose spheres gain most s electrons in r²SCAN. Beside an H, those must also match the metals that hold the electrons in our DFT code. If that leaves no O or no metal, the most changed one is added, which is that within 4 Å whose 1s level the defect moves most, up or down. In, Ga and Zn count as bonded to O within 2.65, 2.35 and 2.5 Å, and to H within 2.45, 2.2 and 2.25, and H to O within 1.3.", "film's_making": "The film is modelled by 8 cubic, periodic and stoichiometric cells of 180 atoms, with no surface and no hydrogen of their own. A learned potential cooled each from a melt, at 10 K/ps from 1,900 to 700 K, at no pressure. r²SCAN relaxed the cells to zero pressure, though a cube keeps a shear stress of about 1 GPa, and aged them: it put a vacancy (neutral, and +2) or a proton at each O, or a hydride beside each metal atom, relaxed, undid that and relaxed again, and kept any form that was over 0.04 eV lower with no O–O or metal–metal bond. A wider search can still find lower ones. A sputtered or ALD film isn't made so, and its structure may differ.", "known_errors": "Against PySCF's r²SCAN with all electrons in 11 small molecules, the gradients at In, Ga and Zn were on average 10 to 12% too small with the usual potentials, and 2 to 4% with semicore ones, which free the next s and p shells. With either they were about 4% too small at O, and 3% too large at H. In four cells of amorphous InGaZnO₄, semicore potentials raised In's by 10%, Ga's by 9% and Zn's by 4%. No value here is corrected for that. In five defects' cells with the usual potentials, a cutoff of 600 eV or four k-points moved an element's in r²SCAN by under 1% on average. No larger cell was tried, and no second code has repeated a film.", "lab_check": "Against seven measured couplings of Zn, Ga and O in crystalline oxides and hydroxides, r²SCAN's median miss was 20%, which misses our bar of 15%, LAK's 20% and HSE06's 18%. r²SCAN's were 20 to 26% too small at three Ga, 43% at the one Zn, and up to 17% too large at three O. With semicore potentials, which we tried afterwards, its median miss was 18%. We found none at In or H, or in a film.", "series": "Quadrupole couplings: added H atoms in amorphous In–Ga oxide (In:Ga = 1:2)", "cell": {"name": "cell 6, site 160", "atoms_with_no_defect": "In24 Ga48 O108", "side_Å": 13.07, "film's_density_g/cm³": 5.82}, "charge": "−1", "hydrogen_is": "H on metal", "atoms_within_4_Å_of_the_defect_or_described_below,_by_their_numbers_in_this_cell,_xyz_in_Å": "H 180: 0.00 0.00 0.00; In 23: 1.32 -1.18 -0.52; In 2: -0.97 0.89 -1.46; O 171: -2.43 -0.28 0.18; O 132: 0.72 -0.08 -2.37; O 164: -0.33 0.87 2.40; O 160: 2.26 1.08 0.58; O 104: -0.31 -2.50 0.55; O 141: 0.02 2.57 -0.50; Ga 42: -2.00 0.75 1.63; Ga 48: -2.07 -2.07 0.23; Ga 47: 1.40 1.35 2.26; O 110: 2.18 -1.81 1.37; Ga 64: 1.86 2.48 -0.62; O 138: -1.98 -0.71 -2.47; O 99: 0.75 -2.60 -2.21; Ga 65: 0.79 -2.81 2.01; Ga 39: -0.56 -1.65 -3.16; O 93: -2.84 2.26 1.01; O 156: 3.26 -1.36 -1.32; O 83: -0.42 2.06 -3.32; O 149: -2.60 2.25 -1.95; Ga 37: 1.25 1.29 -3.52", "about_this_form": ["This form came from a search for H on metal, which usually isn't the lowest at this charge: in r²SCAN a hydroxyl beside a metal–metal bond is often lower."], "nuclei": [{"nucleus": "²H of atom 180", "is": "an H on metal", "neighbours_(and_how_many_O_each_metal_has)": "In at 1.85 Å (5 O), In at 1.97 Å (6 O); nearest O at 2.45 and 2.48 Å", "C_Q_MHz": {"r²SCAN": 0.044, "LAK": 0.045, "HSE06": 0.045}, "η": {"r²SCAN": 0.57, "LAK": 0.56, "HSE06": 0.57}}, {"nucleus": "¹⁷O of atom 132", "is": "the most changed O within 4 Å", "neighbours_(and_how_many_O_each_metal_has)": "Ga at 1.87 Å (5 O), In at 2.15 Å (6 O), Ga at 2.17 Å (5 O), In at 2.23 Å (5 O)", "from_the_defect_Å": 2.48, "in_the_perfect_film": "Ga at 2.00 Å (5 O), In at 2.08 Å (6 O), In at 2.10 Å (6 O)", "moved_from_there_Å": 0.82, "in_the_perfect_film_in_r²SCAN": {"C_Q_MHz": -3.71, "η": 0.6}, "C_Q_MHz": {"r²SCAN": -2.47, "LAK": -2.38, "HSE06": -2.54}, "η": {"r²SCAN": 0.4, "LAK": 0.44, "HSE06": 0.33}}, {"nucleus": "¹¹⁵In of atom 23", "is": "the nearest metal to an H on metal", "neighbours": "O at 2.11, 2.17, 2.23, 2.27 and 2.35 Å; H at 1.85 Å; nearest metal Ga at 3.06 Å", "from_the_defect_Å": 1.85, "in_the_perfect_film": "O at 2.07, 2.08, 2.12, 2.21, 2.32 and 2.54 Å; nearest metal Ga at 3.01 Å", "moved_from_there_Å": 0.18, "in_the_perfect_film_in_r²SCAN": {"C_Q_MHz": 287, "η": 0.55}, "C_Q_MHz": {"r²SCAN": 275, "LAK": 275, "HSE06": 286}, "η": {"r²SCAN": 0.69, "LAK": 0.69, "HSE06": 0.68}}], "other_atoms_within_4_Å": {"columns": "the atom (and its neighbours), its distance from the defect in Å, C_Q in MHz in the perfect film in r²SCAN, the same here in r²SCAN, LAK and HSE06, and η here in r²SCAN", "rows": ["In 2 (6 O and 1 H, was 6 O) 1.97 127 139 140 146 0.25", "O 171 (InGa2) 2.45 4.66 -4.19 -3.99 -4.35 0.98", "O 164 (InGa2) 2.57 -4.93 -5.29 -5.02 -5.46 0.97", "O 160 (Ga3, was InGa3) 2.57 2.85 3.84 3.71 3.90 0.36", "O 104 (InGa2) 2.58 5.15 -4.95 -4.68 -5.12 0.87", "O 141 (InGa2) 2.62 4.28 4.41 4.10 4.58 0.73", "Ga 42 (4 O) 2.69 -19.1 -15.7 -15.7 -16.5 0.72", "Ga 48 (4 O) 2.94 12.8 15.7 15.8 16.3 0.84", "Ga 47 (4 O) 2.98 9.4 9.7 9.8 10.1 0.36", "O 110 (In2Ga) 3.15 5.21 5.11 4.78 5.32 0.03", "Ga 64 (4 O) 3.16 15.4 13.8 13.8 14.3 0.17", "O 138 (In2Ga) 3.24 4.91 -4.25 -4.05 4.47 1.00", "O 99 (InGa2) 3.49 -4.66 -4.59 -4.31 -4.76 0.58", "Ga 65 (4 O) 3.54 23.7 25.7 25.7 26.6 0.53", "Ga 39 (5 O, was 4 O) 3.61 -9.6 -9.5 -9.7 -10.0 0.63", "O 93 (Ga3) 3.76 5.69 5.62 5.24 5.82 0.45", "O 156 (InGa2) 3.77 5.07 5.35 4.98 5.60 0.43", "O 83 (InGa2) 3.93 -5.72 -5.33 -5.00 -5.50 0.61", "O 149 (InGa2, was In2Ga2) 3.95 3.94 3.96 3.83 4.06 0.87", "Ga 37 (5 O) 3.95 22.1 16.1 16.2 16.6 0.95"]}, "run_times": ["r²SCAN ground state, with core levels and field gradients, in VASP, 2 runs (180 to 181 atoms): 742 to 771 s each on 16 vCPUs (AMD EPYC, Intel Xeon).", "LAK ground state, with core levels and field gradients, in VASP (181 atoms): 1,114 s on 16 vCPUs (AMD EPYC).", "HSE06 ground state, with core levels and field gradients, in VASP (181 atoms): 2,620 s on 16 vCPUs (Intel Xeon)."]}